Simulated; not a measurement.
{"formula": "YScIn2O6", "space_group": "R3", "property": "Seebeck coefficient against doping and temperature", "of": {"carriers": "electrons"}, "method": {"name": "Boltzmann equation at a constant relaxation time, on r²SCAN's bands with spin–orbit coupling", "program": "The DFT code and BoltzTraP2 26.3.1", "known_error": "In our only tests with gaps over 1 eV in r²SCAN, on three oxides and TiCoSb, whose gaps reach 2.2 eV, it fell short of all 14 measured coefficients, typically by a third."}, "notes": ["BoltzTraP2 interpolated the bands from 211 k-points that symmetry leaves distinct, and misses further points near the edges by about 1 meV.", "Each mass is that of one parabolic band with as many electrons and the same conductivity or Seebeck coefficient.", "The values without an axis are for grains of all orientations side by side.", "While one sign of carrier conducts, the coefficient depends on how the relaxation time changes with energy, and not on its length. The second set of values has scattering in proportion to the density of states, which in doped crystals missed measurements by more, nearly always falling short, and sometimes had the wrong sign.", "The highest power factor is sought among the dopings of 10¹⁷ to 10²¹ per cm³ that give the coefficient the carriers' own sign, and leave the Fermi level within 0.5 eV of the gap.", "Doping only moves the Fermi level in the static crystal's bands, which is crude at 10²¹ per cm³. Phonon drag and polarons are left out, and whether the crystal can be so doped or so heated isn't calculated.", "The remaining notes are on the crystal's structure and ground state.", "The gap in r²SCAN is typically 20 to 30% too narrow, by our tests."], "caution": "Some of these results are doubtful; see the notes after them.", "values": {"net_doping_per_cm3": [1e+18, 1e+19, 1e+20, 1e+21], "seebeck_coefficient_microvolt_per_K": {"300 K": [-375, -187, -56, null], "600 K": [-466, -271, -105, null], "900 K": [-520, -324, -145, null]}, "seebeck_coefficient_with_scattering_by_density_of_states_microvolt_per_K": {"300 K": [-326, -146, -34, null], "600 K": [-416, -224, -69, null], "900 K": [-468, -273, -101, null]}, "seebeck_coefficient_by_axis_microvolt_per_K": {"a": {"300 K": [-375, -188, -56, null], "600 K": [-466, -271, -105, null], "900 K": [-520, -324, -145, null]}, "c": {"300 K": [-375, -187, -56, null], "600 K": [-466, -271, -105, null], "900 K": [-520, -324, -145, null]}}, "conductivity_over_relaxation_time_1e18_per_ohm_m_s": {"300 K": [0.069, 0.69, 6.4, null], "600 K": [0.067, 0.66, 6.3, null], "900 K": [0.065, 0.64, 6.2, null]}, "conductivity_over_relaxation_time_by_axis_1e18_per_ohm_m_s": {"a": {"300 K": [0.067, 0.67, 6.3, null], "600 K": [0.065, 0.65, 6.1, null], "900 K": [0.063, 0.62, 6.0, null]}, "c": {"300 K": [0.073, 0.72, 6.8, null], "600 K": [0.07, 0.7, 6.6, null], "900 K": [0.068, 0.68, 6.5, null]}}, "fermi_level_above_the_conduction_band_bottom_eV": {"300 K": [-0.05, 0.03, 0.19, null], "600 K": [-0.15, -0.02, 0.17, null], "900 K": [-0.27, -0.09, 0.15, null]}, "conductivity_mass_in_electron_masses": {"300 K": [0.41, 0.41, 0.44, null], "600 K": [0.42, 0.42, 0.45, null], "900 K": [0.44, 0.44, 0.46, null]}, "seebeck_mass_in_electron_masses": {"300 K": [0.4, 0.4, 0.41, null], "600 K": [0.4, 0.4, 0.41, null], "900 K": [0.41, 0.41, 0.42, null]}, "highest_power_factor_over_relaxation_time_1e10_W_per_m_K2_s": {"300 K": 2.6, "600 K": 7.2, "900 K": 13}, "doping_at_that_power_factor_per_cm3": {"300 K": 2e+19, "600 K": 6e+19, "900 K": 1e+20}, "seebeck_coefficient_at_that_power_factor_microvolt_per_K": {"300 K": -131, "600 K": -136, "900 K": -135}, "gap_of_these_bands_eV": 3.37}, "structure": {"cell": {"a": 5.528, "c": 14.673}, "sites": [["Y", "3a", 0, 0, 0], ["Sc", "3a", 0, 0, 0.493], ["In", "3a", 0, 0, 0.281], ["In", "3a", 0, 0, 0.7845], ["O", "9b", 0.0136, 0.7191, 0.391], ["O", "9b", 0.0309, 0.3575, 0.5541]], "relaxed_in": "r²SCAN", "starting_structure": "a calculated one from the Alexandria database"}, "ground_state": {"method": "r²SCAN", "program": "dft", "energy_above_hull_meV_per_atom": 58, "magnetic_order": "none"}, "notes_on_the_results": {"notes": ["The bands have a gap of 3.37 eV, against a gap of 3.38 eV without spin–orbit coupling.", "Within 0.3 eV of their bottom, the conduction bands have minima at Γ (one valley).", "A null Seebeck coefficient at one doping is where the Fermi level would lie over 0.5 eV beyond the gap, which wasn't calculated."]}, "run_times": {"this_property": ["r²SCAN+SOC single point with band energies, 3 runs (10 atoms, 4×4×4 k-mesh): from 18 s (bands at 28 k-points) to 29 s (bands at 163 k-points) on 16 vCPUs (Intel Xeon), summing to 66 s.", "BoltzTraP2, band interpolation and Boltzmann transport (10 atoms, 18 bands, 211 irreducible k-points): 19 s on 4 vCPUs (AMD EPYC).", "BoltzTraP2, band interpolation and search for valleys (10 atoms, 18 bands, 211 irreducible k-points): 7 s on 4 vCPUs (AMD EPYC).", "Together these used 19 vCPU-minutes."]}}